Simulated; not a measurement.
{"formula": "Ba3Y2O6", "space_group": "I4/mmm", "property": "point defect", "of": {"defect": "Ba vacancy", "site": ["Ba", "4e", 0, 0, 0.1828]}, "method": {"name": "r²SCAN supercell at one k-point, searched from several starting structures in PBEsol, corrected for its size, and set against HSE06's band edges", "program": "VASP 6.6.1, with our DFT code for the band edges and the permittivity, and pydefect 0.10.1 for the correction", "known_error": "This sort of defect wasn't checked systematically, but donors' levels deeper than 0.1 eV were 0.4 eV from measured ones on average, and anion vacancies' 0.6 eV, and localised holes were up to 0.8 eV too deep; formation energies were 0.5 eV off for Schottky and Frenkel pairs, nearly all in halides, and a like calculation of neutral oxygen vacancies was 0.8 eV off."}, "notes": ["At a charge of 0 or above, the vacancy's holes can bond the anions around it in many ways. So further starting structures brought those anions together, or moved one towards the empty site. The most promising new structures, if any, were also relaxed in r²SCAN, and count where it finds them clearly lower. A still lower one isn't ruled out.", "The remaining notes are on the crystal's structure and ground state.", "The gap in r²SCAN is typically 20 to 30% too narrow, by our tests."], "caution": "Some of these results are doubtful; see the notes after them.", "values": {"host_band_gap_eV": 3.99, "stable_charges": [0, -1, -2], "further_charges_may_be_stable": true, "transition_levels": [{"charges": "0/-1", "above_valence_band_eV": null, "below_conduction_band_eV": null}, {"charges": "-1/-2", "above_valence_band_eV": 0.72, "below_conduction_band_eV": 3.27, "kind": "hole localised at the defect"}], "formation_energy_with_fermi_level_at_valence_band_top_eV": {"+2": 3.61, "0": null, "-1": 3.6, "-2": 4.31}, "formation_energy_with_fermi_level_in_mid_gap_eV": 0.33, "growth_for_these_energies": {"favours_the_defect": "most", "chemical_potentials_from_elements_at_0_K_eV": {"Ba": -4.42}, "in_equilibrium_with": ["the phases into which the crystal would decompose, in its place", "O₂ gas at 1000 K and 1 bar", "solid BaO from the Materials Project"]}, "opposite_growth": {"chemical_potentials_from_elements_at_0_K_eV": {"Ba": -0.06}, "in_equilibrium_with": ["the phases into which the crystal would decompose, in its place", "solid BaO from the Materials Project", "solid Ba₂O from our own calculations"], "adds_to_formation_energy_eV": 4.36}, "unpaired_electrons": {"-1": 1, "-2": 0}, "capture_of_a_carrier": {"charge_before": -1, "captures": "electron", "zero_phonon_line_eV": 3.27, "relaxation_energy_eV": 0.98, "mean_phonon_energy_meV": 42, "huang_rhys_factor": 23.2, "classical_barrier_to_nonradiative_capture_eV": 1.34, "emission_peak_if_radiative_eV": 2.29, "emission_width_at_300_K_eV": 0.58}}, "structure": {"cell": {"a": 4.374, "c": 21.475}, "sites": [["Ba", "2a", 0, 0, 0], ["Ba", "4e", 0, 0, 0.1828], ["Y", "4e", 0, 0, 0.3987], ["O", "4e", 0, 0, 0.3001], ["O", "8g", 0, 0.5, 0.0826]], "relaxed_in": "r²SCAN", "starting_structure": "a calculated one from the Materials Project"}, "ground_state": {"method": "r²SCAN", "program": "our DFT code", "energy_above_hull_meV_per_atom": 48, "magnetic_order": "none"}, "notes_on_the_results": {"notes": ["Charges from +2 to −2 were calculated, in a supercell of 55 atoms whose images lie 9.8 Å apart. There, at one mean-value k-point, away from Γ, VASP relaxed 23 defect structures with PBEsol, and then, with r²SCAN, the best at each charge that the defect held. A relaxation stops, often at its first step in the second functional, once it is predicted to gain under 4 meV more in the first or 8 meV in the second, and that gain is counted. One that runs out of steps may have up to 50 meV left. The size correction (after Kumagai and Oba) uses a static permittivity of 21 to 59 by axis. Of two sites it is on the one that is lowest at a charge of −2, by 0.59 eV in PBEsol. Its other charges were started only there, and on another site its levels may differ.", "Aligned by the mean electrostatic potential, HSE06's valence-band top lies 0.74 eV below r²SCAN's, and its conduction-band bottom 0.34 eV above r²SCAN's, whose gap is 2.91 eV with the supercell's settings. Unless it is said below, a deep level stays put while those edges move, so its depth changes by that edge's shift.", "The level (0/−1) isn't given: a further hole may well be held like the one before it, but this method can't show how deeply. At the level (−1/−2) the hole is localised on a single O (one with 3 Ba and 2 Y neighbours). Its energy is taken from the orbital that it empties, in the distorted cell with that orbital filled, since r²SCAN would spread it out, and moves with the valence-band top from r²SCAN to HSE06. It isn't known whether the defect can turn positive.", "At a charge of −2, its 5 nearest O (at first 2.52 to 3.07 Å away) move about 0.1 Å outwards. At a charge of −1 the defect has the localised hole. 64% of its orbital is on one O, with 11% on another O nearby. The first O's 2 bonds to Y, of 2.21 Å, lengthen by 0.09 Å, and its 3 bonds to Ba, of 2.75 to 3.01 Å, change by between −0.03 and +0.16 Å.", "At a charge of +2 it or the atoms near it can rearrange, but the best such structure that was found misses being stable by 0.02 eV where it comes nearest: one O atom nearby moves 2.9 Å, and then has 1 O at 1.50 Å, while one other O atom moves 1.9 Å towards the site, and 3 atoms have between them formed 2 O–O bonds of 1.50 Å.", "These energies put the crystal 48 meV per atom above its competing phases of other formulas, so it is taken as level with them, which narrows the chemical potentials' range or fixes them.", "At a charge of −1 the defect can capture an electron from the conduction-band bottom, which frees 3.27 eV. The atoms then move, by 3.1 amu^½ Å in mass-weighted distance, and give 0.98 eV to phonons, so the emission peaks at 2.29 eV. Of that relaxation, 0.44 eV is the correction for the cell's size, mostly for the ions' polarisation beyond it. The motion and its forces are only those within the cell. By the forces that set off that motion, the phonons' mean energy is 42 meV, and so the Huang–Rhys factor is 23. That makes the band 0.48 eV wide at half its height in the cold, and 0.58 eV at 300 K. The two states' parabolas cross 1.3 eV up, which is the classical barrier to capture without light. Any error in HSE06's gap passes into these energies. Stiff modes rule the phonons' mean energy, so the Huang–Rhys factor is a lower bound. In our tests in GaN, this method's emission peaks were 0.15 to 0.9 eV too low.", "Where this defect's charge is +2, an atom has left its site, or a carrier lies some way off, so the defect has no clear centre. The size correction's point charge is then put at whichever of several places, among the defect's parts, makes the correction largest. One point charge describes so extended a defect only roughly, so that energy and its levels are less sure.", "These further numbers aren't settled. By r²SCAN's own states, at +2, 0 and −2, without the trapped one, (+2/−2) lies 0.18 eV above the valence-band top.", "By this method a hole also traps itself in the perfect crystal, by 0.44 eV, so no more than the rest of its depth binds it to the defect.", "These numbers aren't settled, and are only for information. With the Fermi level at the valence-band top, the formation energy came out at 3.58 eV or less at a charge of 0. A bound isn't a run's energy, but that of the next charge with a weakly bound carrier added.", "O₂ is taken as no richer than at 1000 K and 1 bar, and all else is at 0 K. With the Fermi level less than 1.83 eV below the conduction-band bottom its energy is below zero, so it would form until it had pushed the Fermi level back.", "Only the nearest neighbours are listed, so longer bonds may be left out. HSE06 often makes so wide a gap too narrow, by a few tenths of an eV or, in the widest, by over 2 eV, so levels may lie further from one edge or both than is given, and one just inside the true gap may be missed. The edges' error also passes into the formation energies of charged states, and of those with a shallow or localised carrier.", "The remaining notes are on the crystal's structure and ground state.", "Learned potentials relaxed some other structures of this formula and put them higher, and DFT didn't calculate them, so one may still be lower."]}, "run_times": {"this_property": ["Our DFT code, r²SCAN single point (11 atoms, 64 k-points): 3 s on 4 vCPUs (AMD EPYC 9R45).", "Our DFT code, HSE06 single point (11 atoms, 64 k-points): 11 min on 16 vCPUs (AMD EPYC).", "Our DFT code, r²SCAN single point with band energies (11 atoms, 147 k-points, bands at 4 k-points): 9 s on 4 vCPUs (AMD EPYC).", "Our DFT code, r²SCAN DFPT Γ-point phonons, permittivity and Born charges with their ground state (11 atoms, 72 k-points, further k-points of its own for the field's response): 20 s on 16 vCPUs (AMD EPYC).", "pydefect, finite-size charge corrections, 29 runs: 2 to 5 s each on 4 vCPUs (AMD EPYC), summing to 91 s.", "Its runs, timed or not, include those on the perfect crystal, and any on an element, but not those behind its hull of competing phases."]}}